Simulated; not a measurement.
{"property": "binding of a point defect to a dislocation", "host": "SiC", "host_structure": "4H", "dislocation": "Frank partial of vacancy type", "burgers_vector": "1/4[0001], 2.52 Å long", "line": "⟨11-20⟩", "fault_plane": "(0001)", "core": "Si core", "form": "a bonding that a classical potential proposed, split or spread over 6 Å", "defect": "interstitial O", "series": ["Interstitials at the Frank partial of vacancy type (Si core) in 4H-SiC, by defect", "Interstitial O at the dislocations of 4H-SiC, by dislocation"], "definition": "The defect's energy in the perfect crystal less that at its best place found at the core, each over the same cell without it, so that a positive value means attraction. The defect is defined by the atoms added and removed, and may take any shape. The main value has the Fermi level at the middle of each method's own gap, and on each side the charge that HSE06 makes stable there, among those found. The cores' own bands keep their filling.", "cell": "A periodic cell of 720 atoms, 12.3 Å long along the line, has two straight dislocations of opposite sign, joined by a ribbon of Frank stacking fault. Each lies 16 Å from the nearest other, and the cell was strained to cancel its mean stress, except along the line. The two cores are chemically unlike. One dislocation takes the defect.", "method": "Plane-wave PAW DFT in our DFT code, at 0 K, with no vibrations or spin–orbit coupling. Every run has a cutoff of 330 eV (the middle of its fade, and below the program's default for many elements) and Gaussian smearing of 0.01 eV. r²SCAN relaxed the structures, at its own lattice. The values in HSE06 and a dielectric-dependent r²SCAN hybrid (15.1% exact exchange, which is 1/ε∞ in r²SCAN) are single points on those. Each supercell's energy follows our DFT code's search for lower electronic states, magnetic ones included. The reference is a perfect supercell of 768 atoms with the same length along the line. Forces are under 0.02 eV/Å, at the k-point (¼, ¼, ¼). Charged cells have Kumagai and Oba's correction, with r²SCAN's static permittivity (a mean of 10.0), and the two cells are aligned by the potential at the atoms farthest from the cores. A charge counts only where our own test finds its carriers bound to the defect, and not spread through the cell or along a core. A carrier that only a hybrid's own relaxation would trap is missed.", "search": "At the core the learned potential PET-MAD made 96 relaxations, from unlike hollows and other places and from random leaps. At each charge of the main search another learned potential relaxed 76 starts. In 192 more in all, the interstitial had changed places with a near atom. DFT relaxed 13 structures: the lowest of those, and at other charges its own lowest and some with a bond opened. The perfect crystal was searched likewise, with 18 in DFT.", "known_errors": "This kind of calculation missed its small check against measurements. In Si, r²SCAN binds neutral O 44% and neutral B 90% more strongly than measured, and neutral Au 53% more weakly, though measurements average over sites. A weaker check of sites, mostly against images of nitride alloys, passed with 9 of 10: in eight cases in GaN, AlN and diamond (four from one experiment) r²SCAN puts the solute on the observed side of the core, as its size alone would, and in GaN it picks the dislocation that gathers more Al, but not the one that gathers more Mg. Binding energies in other hosts, and the charge levels, are unchecked. In 15 repeats, a cell with 1.8 times the atoms changed r²SCAN's binding by 0.025 eV (3%) on average, and by up to 0.08 eV (20%) for a charged dopant in GaAs. In 5, a longer line changed it by 0.016 eV (1%) on average. In 29 random cases, two searches from different seeds, one twice as wide and neither with exchanges of atoms, gave main values within 0.05 eV in 25. For a vacancy and an interstitial in SiC they differed by 0.6 and 0.7 eV (19 and 66%). In 6 cases the energy at some charge differed by over 0.1 eV, so the other charges and the levels are less sure. On 67 bindings in 14 semiconductors, r²SCAN in VASP differed by 0.024 eV (2%) on average, and at most by 0.18 eV (43%), for Cu in InP. That leaves out five in which VASP ended in another spin state, and those in which it gave no value. In 58 tests of r²SCAN, PBEsol and RPBE on small cells, these settings gave forces within 0.5% of those at 600 eV with the default cores.", "doubts": ["Some of these results are doubtful; see the notes after them."], "charge": {"at_the_core": 0, "in_the_perfect_crystal": 0}, "binding_energy_eV": {"r²SCAN": 5.75, "HSE06": 5.58, "dielectric-dependent r²SCAN hybrid": 5.8}, "agreement": "All find attraction. They span 0.22 eV, or 4% of their mean size.", "by_charge": {"+2": {"r²SCAN at the core": "3 Si at 1.70–1.95 Å, 0.0 μB", "r²SCAN in the perfect crystal": "leaves holes in a band"}, "+1": {"r²SCAN at the core": "3 Si at 1.71–1.94 Å, 1.0 μB", "r²SCAN in the perfect crystal": "1 C + 2 Si at 1.39–1.77 Å, 1.0 μB", "binding_eV": {"r²SCAN": 6.38, "HSE06": 6.26}}, "0": {"r²SCAN at the core": "2 Si at 1.64 Å, 0.0 μB", "r²SCAN in the perfect crystal": "1 C + 1 Si at 1.41–1.59 Å, 0.0 μB", "binding_eV": {"r²SCAN": 5.75, "HSE06": 5.58}}, "−1": {"r²SCAN at the core": "2 Si at 1.64–1.65 Å, 1.0 μB, but not stable while the clean core is neutral, so the core itself may hold these carriers", "r²SCAN in the perfect crystal": "3 Si + 1 C at 1.72–2.09 Å, 1.0 μB, and metastable, as freeing carriers to a band gains 0.75 eV"}, "−2": {"r²SCAN at the core": "2 Si at 1.64–1.65 Å, 0.0 μB, but not stable while the clean core is neutral, so the core itself may hold these carriers", "r²SCAN in the perfect crystal": "4 Si at 1.77–1.79 Å, 0.0 μB"}}, "charge_levels": {"about": "Transitions between the charges that count, in eV above the perfect crystal's valence edge, so with no shallow, hydrogen-like ones. HSE06 has only the charges that r²SCAN makes stable, or nearly so, in or near its gap, at the core or in the crystal. The core's are given only within the window in which the clean core stays neutral, as judged by the clean array's bands and by opening a bond to trap two carriers.", "r²SCAN": {"crystal's_gap": 2.61, "in_the_perfect_crystal": {"+1/0": 0.11, "0/−2": 2.03}, "window": [0.57, 1.74], "at_the_core": {"+2/0": 0.75}, "binding_eV_with_the_Fermi_level_at_the_window's_ends": [6.1, 5.75]}, "HSE06": {"crystal's_gap": 3.14, "in_the_perfect_crystal": {"+1/0": 0.41, "0/−2": 2.5}, "window": [0.59, 2.27], "at_the_core": {"+2/0": 1.14}, "binding_eV_with_the_Fermi_level_at_the_window's_ends": [6.67, 5.58]}}, "by_place": {"about": "r²SCAN's binding at each unlike place that it relaxed, with the charge 0 there and in the perfect crystal.", "columns": ["x from the core's middle (Å)", "y", "the clean site's volume (% over the crystal's)", "nearest atoms", "binding (eV)"], "rows": [[0.1, -1.1, 8.8, "2 Si at 1.64 Å", 5.75], [0.7, 0.8, 12.0, "2 Si at 1.60–1.66 Å", 4.98], [0.8, 0.8, 12.5, "3 Si at 1.71–1.93 Å", 4.97], [0.1, -1.0, 9.5, "2 Si at 1.66 Å", 4.87], [-2.0, 1.3, 8.7, "2 Si at 1.61–1.66 Å", 4.57]]}, "structures_in_r²SCAN": {"about": "Of the main states. Atoms are given in Å from the guest, with z along the line, and at the core y normal to (0001). The crystal's nearest neighbours are 1.89 Å apart. An interstitial's clean site is the six nearest atoms of the clean cell. A Löwdin charge depends on its basis, and suits only a comparison of the two places.", "clean_core": {"period_ang": 3.08, "in_6.16_ang_of_line": {"rings_of_3_4_5_or_7_atoms": {"5": 6, "7": 10}, "atoms_without_their_four_usual_neighbours": {"Si bonded to 3 C and 1 Si": 8}}, "shortest_and_longest_bonds_ang": {"Si–C": [1.82, 2.07], "Si–Si": [2.26, 2.51]}, "least_and_greatest_bond_angle_deg": [85, 136]}, "at_the_core": {"ang_from_the_core's_middle": 1.1, "side": "level with its middle", "clean_site's_Voronoi_volume_percent_over_the_crystal's": 8.8, "electron's_potential_energy_at_the_clean_site_over_the_far_atoms'_eV": 0.02, "nearest_atoms": "2 Si at 1.64 Å", "host_atoms_that_moved_over_0.3_bonds": 2, "Lowdin_charge_e": -0.8, "moment_added_to_the_cell_muB": 0.0, "atoms": ["O 0.00 0.00 0.00", "Si 0.22 -1.63 0.02", "Si -1.58 0.45 -0.02", "C -1.54 2.22 -0.11", "C 1.15 -1.98 -1.52", "C 1.16 -1.97 1.57", "C -2.29 -0.09 1.59", "Si 1.90 2.06 0.13", "C -2.33 -0.09 -1.59", "C -1.47 -2.45 0.02", "Si -0.28 2.61 1.20", "Si -1.13 0.28 3.03", "C 2.65 1.17 -1.51", "Si -1.16 0.27 -3.08", "Si 2.79 -0.93 -1.51", "Si 2.83 -0.93 1.56"]}, "in_the_perfect_crystal": {"nearest_atoms": "1 C + 1 Si at 1.41–1.59 Å", "host_atoms_that_moved_over_0.3_bonds": 0, "Lowdin_charge_e": -0.57, "moment_added_to_the_cell_muB": 0.0, "relaxation_volume_from_the_cell's_pressure_ang3": 10.0, "atoms": ["O 0.00 0.00 0.00", "C 0.30 1.28 0.51", "Si 0.25 -1.51 0.42", "Si -0.63 1.56 -1.09", "C -0.66 -1.92 -1.15", "Si -0.64 1.55 2.07", "Si 2.11 1.55 0.48", "C -2.37 0.81 -1.08", "C 0.25 0.81 -2.60", "C -0.62 -1.81 2.02", "C 2.07 -1.81 0.47", "Si -2.37 -1.11 -1.09", "Si 0.25 -1.11 -2.60", "C -2.37 0.81 2.00", "C 2.92 0.81 -1.05", "Si -2.38 -1.10 1.99", "Si 2.92 -1.10 -1.06"]}}, "notes_on_the_results": {"doubts": ["With the guest taken out again, the dislocation relaxed up to 0.34 eV below the clean cell in r²SCAN. In every method such a fall is taken off the binding of each state whose core has changed in that way, which for the main one is 0.34 eV in r²SCAN, 0.34 eV in HSE06 and 0.41 eV in the dielectric-dependent r²SCAN hybrid. A state that is only about halfway there is unsure by the whole fall, and a level includes any difference between its two charges' falls."]}, "run_times": ["r²SCAN relaxation of the host alone in the dipole's cell, with a search for lower electronic states, in our DFT code (720 atoms): 504 s on 16 vCPUs (AMD EPYC).", "a search of a defect's sites and shapes, with the learned potential PET-MAD, 2 runs (720 to 768 atoms): 560 to 642 s each on 16 vCPUs (AMD EPYC).", "r²SCAN relaxation of the defect in the dipole's cell, with a search for lower electronic states, in our DFT code, 13 runs (721 atoms): 25 to 56 s each on one H100.", "relaxations with a learned potential, and not DFT, 17 runs (721 to 769 atoms): 11 to 46 s each on one shared H100.", "r²SCAN relaxation of the host after the guest has left, in the dipole's cell, with a search for lower electronic states, in our DFT code, 5 runs (720 atoms): 24 to 33 s each on one H100.", "HSE06 single point of the defect in the dipole's cell, with a search for lower electronic states, in our DFT code, 5 runs (721 atoms): 42 to 47 s each on one H100.", "HSE06 single point of the host alone in the dipole's cell, with a search for lower electronic states, in our DFT code (720 atoms): 39 s on one H200.", "HSE06 single point of the host after the guest has left, in the dipole's cell, with a search for lower electronic states, in our DFT code (720 atoms): 42 s on one H100.", "r²SCAN relaxation of carriers that the clean core traps, in the dipole's cell, with a search for lower electronic states, in our DFT code, 2 runs (720 atoms): 547 to 781 s each on 16 vCPUs (AMD EPYC).", "HSE06 single point of carriers that the clean core traps, in the dipole's cell, with a search for lower electronic states, in our DFT code (720 atoms): 39 s on one H200.", "dielectric-dependent r²SCAN hybrid single point of the defect in the dipole's cell, with a search for lower electronic states, in our DFT code (721 atoms): 58 s on one H100.", "dielectric-dependent r²SCAN hybrid single point of the host alone in the dipole's cell, with a search for lower electronic states, in our DFT code (720 atoms): 57 s on one H200.", "dielectric-dependent r²SCAN hybrid single point of the host after the guest has left, in the dipole's cell, with a search for lower electronic states, in our DFT code (720 atoms): 57 s on one H100.", "r²SCAN relaxation of the host alone in the perfect supercell, with a search for lower electronic states, in our DFT code (768 atoms): 617 s on 16 vCPUs (AMD EPYC).", "r²SCAN relaxation of the defect in the perfect supercell, with a search for lower electronic states, in our DFT code, 18 runs (769 atoms): 25 to 127 s each on one H100.", "HSE06 single point of the defect in the perfect supercell, with a search for lower electronic states, in our DFT code, 3 runs (769 atoms): 49 to 57 s each on one H100.", "HSE06 single point of the host alone in the perfect supercell, with a search for lower electronic states, in our DFT code (768 atoms): 44 s on one H200.", "dielectric-dependent r²SCAN hybrid single point of the defect in the perfect supercell, with a search for lower electronic states, in our DFT code (769 atoms): 65 s on one H100.", "dielectric-dependent r²SCAN hybrid single point of the host alone in the perfect supercell, with a search for lower electronic states, in our DFT code (768 atoms): 69 s on one H200."]}